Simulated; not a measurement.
{"formula": "HoScO3", "space_group": "Pnma", "property": "band gap", "method": {"name": "HSE06, without phonons or spin–orbit coupling", "program": "our DFT code"}, "notes": ["Real 4f levels can lie within the gap, and absorb light below it.", "Coordinates of k are in the reciprocal axes of the conventional cell.", "The remaining notes are on the crystal's structure and ground state.", "Ho is calculated as trivalent, with its 4f electrons held in the core, so their moment and levels are left out. Its PAW file is pslibrary's, regenerated with an added f projector that was set by agreement with VASP."], "caution": "The crystal's structure or ground state is in some doubt; see the notes after the results.", "values": {"band_gap_eV": 6.39, "gap_type": "indirect, but nearly direct", "valence_top_at": "Γ", "conduction_bottom_at": "zone-boundary point k = (0.5, 0, 0.5)", "least_direct_gap_eV": 6.4, "least_direct_gap_at": "Γ"}, "measured": ["The measured optical gap is 5.95 eV, extrapolated as a direct gap, at an unstated temperature, by spectroscopic ellipsometry, on a film, taken here to be of the form with space group Pnma (Christen et al., Applied Physics Letters, 2006). The calculation holds the 4f electrons of Ho in the core, and so leaves out their levels, which may set a measured gap.", "A measured optical gap includes the effect of vibrations, which usually narrow it, by as much as 1 eV in the widest gaps. The exciton's binding lowers it too, and only some calculations include that. It can lie above a calculated one where the gap is indirect or forbidden, or where it is read from a Tauc plot, which depends on the kind of transition that is assumed.", "Measured on HoScO3 (Pnma): band gap 5.95 eV (film, ellipsometry)."], "structure": {"cell": {"a": 5.691, "b": 7.894, "c": 5.388}, "sites": [["Ho", "4c", 0.064, 0.25, 0.4789], ["Sc", "4a", 0, 0, 0], ["O", "4c", 0.4416, 0.25, 0.6327], ["O", "8d", 0.1933, 0.5694, 0.6903]], "relaxed_in": "r²SCAN", "starting_structure": "a measured one from the Crystallography Open Database"}, "ground_state": {"method": "r²SCAN", "program": "our DFT code", "energy_above_hull_meV_per_atom": 21, "band_gap_eV": 5.12, "magnetic_order_without_4f_moments": "none"}, "notes_on_the_results": {"notes": ["The remaining notes are on the crystal's structure and ground state.", "Only estimates put some other structures of this formula higher, so one may still be lower. They rest on stored DFT results in VASP's r²SCAN, shifted by a fit to the scale of our DFT code's r²SCAN. Only the shift depends on structures that a learned potential relaxed."], "on_the_method": {"known_error": "In our tests on 19 crystals other than halides to which it gave over 6 eV, HSE06 missed the measured gap, mostly an edge of absorption, by 0.65 eV on average, and was usually too narrow."}}, "run_times": {"this_property": ["Our DFT code, HSE06 single point with band energies (20 atoms, 24 k-points, bands at 4 k-points): 65 s on 16 vCPUs (AMD EPYC)."]}}